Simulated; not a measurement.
{"formula": "La6C2NSe3", "space_group": "C2/m", "property": "electric field gradients and quadrupole couplings", "method": {"name": "r²SCAN", "program": "dft", "known_error": "In our tests on 74 crystals, 83 quadrupole couplings of various elements lay typically 10% from the measured ones, and within 25% four times in five, though small ones can be far off."}, "notes": ["The gradients are for atoms at rest. Vzz is the tensor's principal value of largest size. A coupling is the size of eQVzz/h, for the isotope's tabulated quadrupole moment Q (Stone, IAEA, INDC(NDS)-0833, 2021). A site's number counts its element's sites in the structure's order."], "caution": "Some of these results are doubtful; see the notes after them.", "structure": {"cell": {"a": 6.931, "b": 12.003, "c": 7.357, "beta": 108.3}, "sites": [["La", "4i", 0.2629, 0, 0.7922], ["La", "8j", 0.2347, 0.1658, 0.2069], ["C", "4g", 0, 0.3336, 0], ["N", "2a", 0, 0, 0], ["Se", "2d", 0, 0.5, 0.5], ["Se", "4h", 0, 0.1678, 0.5]], "relaxed_in": "r²SCAN", "starting_structure": "a calculated one from the Alexandria database"}, "values": {"sites": {"La1": {"Vzz_1e21_V_per_m2": 4.14, "asymmetry": 0.16, "isotope": "139La", "quadrupole_coupling_size_MHz": 20.6, "highest_NQR_line_MHz": 4.4}, "La2": {"Vzz_1e21_V_per_m2": 3.97, "asymmetry": 0.2, "isotope": "139La", "quadrupole_coupling_size_MHz": 19.8, "highest_NQR_line_MHz": 4.22}, "C": {"Vzz_1e21_V_per_m2": 0.39, "asymmetry": 0.03}, "N": {"Vzz_1e21_V_per_m2": 0.25, "asymmetry": 0.2, "Vzz_axis": "at 61° to its shortest bond (to La)", "isotope": "14N", "quadrupole_coupling_size_MHz": 0.123, "highest_NQR_line_MHz": 0.098}, "Se1": {"Vzz_1e21_V_per_m2": 2.0, "asymmetry": 0.3}, "Se2": {"Vzz_1e21_V_per_m2": 1.92, "asymmetry": 0.22}}}, "ground_state": {"method": "r²SCAN", "program": "dft", "energy_above_hull_meV_per_atom": 28, "magnetic_order": "none"}, "notes_on_the_results": {"notes": ["By Löwdin's projections, N's p orbital along the axis of Vzz holds 1.39 electrons, and the two across it 1.39 each on average. These counts move charge from anions to cations, so they compare only between sites with like neighbours, and to about 0.03 electron. In our tests an imbalance of under 0.2 electron followed the gradient poorly.", "At La1, La2, C, Se1 and Se2, a coarser mesh of k-points may change the gradient by up to a quarter, or by 0.04 × 10²¹ V/m² where it is small."]}, "run_times": {"this_property": ["r²SCAN single point with electric field gradients, 2 runs (12 atoms): 15 s (288 k-points) and 29 s (9×9×9 k-mesh) on 16 vCPUs (AMD EPYC).", "r²SCAN single point (12 atoms, 288 k-points): 20 s on 16 vCPUs (AMD EPYC).", "Together these used 17 vCPU-minutes."]}}